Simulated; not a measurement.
{"property": "capture of carriers at a defect's level", "host": "rock-salt MgO", "formula": "MgO", "space_group": "Fm-3m", "defect": "Zr on a site of Mg", "symbol": "Zr_Mg", "level": "(+1/0)", "series": ["Capture at the levels of Zr_Mg in rock-salt MgO", "Capture at the (+1/0) level of Zr_Mg in rock-salt MgO, alone and with a neighbouring defect", "Capture at the (+1/0) level of defects on a site of Mg in rock-salt MgO", "Capture at the (+1/0) level of Zr on a cation's site, in several hosts"], "method": "Every value is calculated by DFT, and not measured, in our plane-wave PAW DFT code. Each is under its method's name: the screened hybrid HSE06; DD-r²SCAN, which is r²SCAN with a share of 1/ε∞ = 0.333 of unscreened exact exchange; the middle-range hybrid HISS; or plain r²SCAN, whose gap is too narrow. The cell has 160 sites, on r²SCAN's lattice, with one mean-value k-point and smooth cutoffs centred on 510 eV (HSE06 and HISS) and 540 eV (DD-r²SCAN and r²SCAN). Each charge's start came from a search of many sites, shapes and spins in r²SCAN and HSE06. HSE06 relaxed those starts. To find two states that a downhill path joins, one charge's structure is then given the other charge and relaxed. Each method relaxed both states at those spins, and followed each along the line through the minima, with closed shells kept unpolarised. Lower electronic states were searched for at both minima's structures, and not at the other points. The points take a looser SCF tolerance than the default, which moved a test's energy by under 0.2 meV. Where the carrier leaves its orbital on the defect, the difference of the two curves is extended as a straight line. Levels have Kumagai and Oba's correction (Phys. Rev. B 89, 195205), and count from that method's own band edges. The ions beyond the cell are added, as a second vibration that a point charge displaces, to the relaxation energies, Huang–Rhys factors, light, barriers and cross-sections. Cross-sections follow Alkauskas, Yan and Van de Walle (Phys. Rev. B 90, 075202), on each method's anharmonic curves. All take HSE06's electron–phonon coupling with the bands within 26 meV of the edge, uncorrected for the cell's charge, and a point charge's Sommerfeld factor at HSE06's harmonic mean mass. That analysis is by our own code. There is no spin–orbit coupling, dispersion term, vibrational entropy or narrowing of the gap by vibrations.", "lab_check": {"result": "This kind missed most of the marks that were set before it was compared with measurements. Only its levels passed. The figures are HSE06's, mostly for Si, Ge and GaN, and no gate oxide or silicon nitride was checked.", "levels": "Passed in HSE06 and DD-r²SCAN, and missed in the other two. 55 of 57 were found, and missed by 0.13 eV on average (10% of the gap), and by up to 0.67. DD-r²SCAN's missed by 0.13, HISS's by 0.18 and r²SCAN's by 0.28. Differences within a host missed by 0.14 eV, which is 90% of their mean size, though those over 0.2 eV had the right sign in 93% of pairs. The only three in oxides (Ga₂O₃ and ZnO) were all about 0.4 eV too shallow (34 to 71% of their depth). HSE06's gaps of GaN and AlN are 8% too narrow, and the other hybrids' 5 to 16% too wide. Oxides' gaps may be further off.", "relaxation_energies": "Missed. 20 were too large by 0.17 eV on average (53% of the measured mean), as an offset and not a factor, and the other hybrids' were larger still. In GaN about 0.07 eV of that comes from how the measured ones are defined. Changes within a host were good to 28%, and those over 0.1 eV had the right sign in 96% of pairs. Ten phonon energies were 37% too low, largely as they leave out the ions beyond the cell.", "light": "Missed. All 16 energies were too low, by 0.45 eV on average (17%; DD-r²SCAN's missed by 12% and HISS's by 11%) and by up to 1.3 in ZnO, though changes over 0.2 eV within a host all had the right sign. Ten widths in GaN were within 11% on average, but their order was unreliable.", "cross_sections": "Missed badly. 30 of 44 got a value. The 16 that release under three times their relaxation energy were off by a median factor of 10, and by up to 10⁵. The other 14 were off by a median factor of about 6,000, and by up to 10¹⁰ or more, nearly all too low, as were all 7 at attractive centres.", "barriers": "Missed. The cross-sections' own had a value for only 11, which missed by 0.02 eV on average, or as much as their size. Of the 16 classical barriers on the curves, 8 were under 0.1 eV, and the rest were 0.12 to 2.3 eV. So a high barrier or a small cross-section here doesn't show that the real capture is slow."}, "known_error": "A random sample, of 69 levels of 25 defects, was repeated in HSE06 in a cell about twice as large, at one k-point. In gaps over 2 eV the levels moved by 0.3% of the gap on average, the relaxation energies by 1.5% of their mean and the barriers by 5% of theirs. In narrower gaps those were 1.3%, 7% and 27%, the last mostly in a few cases. Cross-sections typically moved under twofold, but at worst by over 10⁵ (in Ge). By the later, fuller set of those repeats, about one in nine distances between the minima, and one in seven Huang–Rhys factors, moved by 10% or more. Searching 26 crossings in all coordinates changed their barriers by about 20% of their mean, and lowered 5 by over 0.1 eV. In a small cell, VASP's HSE06 repeated 172 sums of the two relaxation energies to 0.3% of their mean in the wider gaps, and to 0.5% in the narrower. In one more it ended in another electronic state, and was 55% higher. A barrier that rests on an extended curve is rough. Searching 47 defects again, with three times the random moves, found a state that was over 0.1 eV lower at 5 of their 154 stable charges (3%), all in oxides.", "definitions": "Q is the mass-weighted distance along the straight line from the higher charge's minimum (x = 0) to the lower's (x = 1). A charge's relaxation energy is its energy at the other's structure above its own minimum. Its phonon energy is from the cell's curvature along Q about that minimum, and its Huang–Rhys factor counts the phonons in its relaxation. A barrier on the curves is the least classical energy at which the two states meet, with the carrier at its band's edge. Tunnelling or a crossing off the line can make a real activation energy far lower, and a repulsive centre's field adds to it. Marcus's is (released − λ)²/4λ, for the mean relaxation energy λ, where the two are within twofold. A capture is inverted if it releases more than the final charge's relaxation energy. Light's energies are vertical ones, between the level and that band's edge. They're given where they lie in the gap and both charges keep the carrier on the defect, and don't show that it glows. A width is at half height, for a Gaussian. It takes one vibration along the line for all those in the cell, and so is narrower than they would give wherever soft and stiff ones both take part. A cross-section is for direct capture by many phonons alone, into one final structure, and is the coefficient over √(3kT/m), with the density-of-states mass. It leaves out capture through excited or hydrogen-like states, other vibrations, Auger capture and light, so a real one can be far larger. The carrier is taken to be in its band, though many oxides trap holes by themselves. A host's atom between the sites, with an empty site beside it, has sometimes just swung aside by about 1 Å, with its bonds whole. A small v is a vacancy.", "notes_with_values_in_HSE06_unless_they_name_another_method": ["Some of these results are doubtful; see the notes after them."], "band_gap_eV": {"HSE06": 6.54, "DD-r²SCAN": 8.62, "HISS": 7.81, "r²SCAN": 5.69}, "level_above_valence_band_eV": {"HSE06": 5.87, "DD-r²SCAN": 6.98, "HISS": 6.57, "r²SCAN": 5.08}, "distance_between_the_minima_u½Å": {"HSE06": 1.11, "DD-r²SCAN": 1.12, "HISS": 1.11, "r²SCAN": 1.1}, "longest_move_of_an_atom_Å": {"HSE06": 0.11, "DD-r²SCAN": 0.11, "HISS": 0.11, "r²SCAN": 0.11}, "part_of_each_relaxation_energy_from_ions_beyond_the_cell_eV": 0.42, "states": [{"charge": 1, "net_spin_μB": 1, "structure_in_HSE06": "One Zr lies on a 6-fold site of Mg, with 6 O at 2.10 to 2.19 Å.", "relaxation_energy_eV": {"HSE06": 1.25, "DD-r²SCAN": 1.31, "HISS": 1.3, "r²SCAN": 1.2}, "phonon_energy_meV": {"HSE06": 76, "DD-r²SCAN": 78, "HISS": 79, "r²SCAN": 76}, "Huang_Rhys_factor": {"HSE06": 16.0, "DD-r²SCAN": 16.0, "HISS": 16.0, "r²SCAN": 15.0}}, {"charge": 0, "net_spin_μB": 2, "structure_in_HSE06": "One Zr lies on a 6-fold site of Mg, with 6 O at 2.21 to 2.28 Å.", "relaxation_is_a_rough_one_from_an_extended_curve_in": "HSE06 and r²SCAN", "relaxation_energy_eV": {"HSE06": 1.25, "DD-r²SCAN": 1.31, "HISS": 1.31, "r²SCAN": 1.15}, "phonon_energy_meV": {"HSE06": 75, "DD-r²SCAN": 77, "HISS": 77, "r²SCAN": 75}, "Huang_Rhys_factor": {"HSE06": 16.0, "DD-r²SCAN": 16.0, "HISS": 16.0, "r²SCAN": 14.0}}], "electron_capture": {"reaction": "Zr_Mg(+1) + e⁻ → Zr_Mg(0)", "centre": "attractive", "energy_released_eV": {"HSE06": 0.67, "DD-r²SCAN": 1.65, "HISS": 1.24, "r²SCAN": 0.61}, "barrier_rests_on_an_extended_curve_in": "HSE06, DD-r²SCAN, HISS and r²SCAN", "barrier_on_the_curves_eV": {"HSE06": 0.07, "DD-r²SCAN": 0.02, "HISS": 0.0, "r²SCAN": 0.07}, "Marcus's_barrier_eV": {"HSE06": 0.07, "DD-r²SCAN": 0.02, "HISS": 0.0, "r²SCAN": 0.07}, "emitted_light_eV": {"DD-r²SCAN": 0.34}, "absorbed_light_that_frees_the_carrier_eV": {"HSE06": 1.92, "DD-r²SCAN": 2.95, "HISS": 2.54, "r²SCAN": 1.81}, "doubts_on_the_cross_section": "The coupling along the line is very weak, as it is where symmetry forbids it, so other vibrations, or a band just past the edge, may carry the capture. An attractive centre often captures much faster through its hydrogen-like states.", "direct_multiphonon_cross_section_at_300_K_cm²": {"HSE06": 2.3e-19, "DD-r²SCAN": 1.2e-18, "HISS": 1.6e-18, "r²SCAN": 2.2e-19}, "its_range_among_the_hybrids_in_decades": 0.8, "in_HSE06": {"coupling_eV_per_u½Å": 0.0004, "coupling_taken_at": "Zr_Mg(0)", "Sommerfeld_factor_at_300_K": 9.9, "coefficient_at_300_K_cm³_per_s": 4.5e-12, "cross_section_cm²": {"150 K": 4.1e-19, "450 K": 1.8e-19}, "its_activation_energy_near_300_K_eV": -0.02}}, "hole_capture": {"reaction": "Zr_Mg(0) + h⁺ → Zr_Mg(+1)", "centre": "neutral", "energy_released_eV": {"HSE06": 5.87, "DD-r²SCAN": 6.98, "HISS": 6.57, "r²SCAN": 5.08}, "barrier_rests_on_an_extended_curve_in": "HSE06, DD-r²SCAN, HISS and r²SCAN", "barrier_on_the_curves_eV": {"HSE06": "over 2.5", "DD-r²SCAN": "over 2.5", "HISS": "over 2.5", "r²SCAN": "over 2.5"}, "Marcus's_barrier_eV": {"HSE06": "over 2.5", "DD-r²SCAN": "over 2.5", "HISS": "over 2.5", "r²SCAN": "over 2.5"}, "emitted_light_eV": {"HSE06": 4.62, "DD-r²SCAN": 5.67, "HISS": 5.27, "r²SCAN": 3.88}, "its_width_at_0_K_eV": {"HSE06": 0.74, "DD-r²SCAN": 0.76, "r²SCAN": 0.69}, "absorbed_light_that_frees_the_carrier_eV": {"DD-r²SCAN": 8.29}, "doubts_on_the_cross_section": "In HSE06 the capture releases over three times its relaxation energy, where one vibration gives far too little, and other routes usually take over. The coupling along the line is very weak, as it is where symmetry forbids it, so other vibrations, or a band just past the edge, may carry the capture.", "direct_multiphonon_cross_section_at_300_K_cm²": {"HSE06": "under 1e-24", "DD-r²SCAN": "under 1e-24", "HISS": "under 1e-24", "r²SCAN": "under 1e-24"}, "in_HSE06": {"coupling_eV_per_u½Å": 0.0001, "coupling_taken_at": "Zr_Mg(0)", "Sommerfeld_factor_at_300_K": 1.0}}, "agreement_between_methods": {"the_level_lies": {"in the gap's upper half": "HSE06, DD-r²SCAN, HISS and r²SCAN"}, "the_lower_barrier_on_the_curves_is": {"the electron's": "HSE06, DD-r²SCAN, HISS and r²SCAN"}, "the_electron's_capture_is": {"not inverted": "HSE06, HISS and r²SCAN", "inverted": "DD-r²SCAN"}, "the_hole's_capture_is": {"inverted": "HSE06, DD-r²SCAN, HISS and r²SCAN"}, "range_of_λ_among_the_hybrids_as_percent_of_its_mean": 5}, "atoms_in_HSE06": {"orbital_that_takes_the_carrier": "By Löwdin's projections at x = 0.5 and one k-point, which can make like atoms differ, it has 83% on Zr1 (mostly d), and 0% on the half of the atoms that is furthest from the defect.", "bonds_and_near_distances_that_change_most_Å_from_+1_to_0": ["O1–Zr1 2.101 → 2.209", "O2–Zr1 2.101 → 2.209", "Mg2–O1 2.130 → 2.023", "O2–Mg1 2.129 → 2.023", "O6–Zr1 2.185 → 2.277", "O4–Zr1 2.185 → 2.276"], "columns": "atom | place at x = 0, in Å from the defect's middle | move to x = 1, in Å | moments at x = 0 and 1, in μB | Bader charges likewise", "nearest_atoms": ["Zr1 | 0.00 0.00 0.00 | 0.00 0.00 0.00 | 0.68 1.29 | 2.10 1.53", "O1 | 0.00 2.10 0.00 | 0.00 0.11 0.00 | 0.00 0.05 | -1.64 -1.69", "O2 | 0.00 -2.10 0.00 | 0.00 -0.11 0.00 | 0.00 0.05 | -1.64 -1.69", "O3 | 2.19 0.00 0.00 | 0.02 0.00 0.00 | 0.05 0.05 | -1.67 -1.69", "O4 | 0.00 0.00 2.19 | 0.00 0.00 0.09 | 0.05 0.08 | -1.67 -1.72", "O5 | -2.19 0.00 0.00 | -0.02 0.00 0.00 | 0.05 0.05 | -1.67 -1.69", "O6 | 0.00 0.00 -2.19 | 0.00 0.00 -0.09 | 0.05 0.08 | -1.67 -1.72", "Mg1 | 0.00 -4.23 0.00 | 0.00 0.00 0.00 | 0.00 0.00 | 1.74 1.74", "Mg2 | 0.00 4.23 0.00 | 0.00 0.00 0.00 | 0.00 0.00 | 1.74 1.74"]}, "curves_in_HSE06": {"columns": "x | Q in u½Å | the cell's energy in eV above its own minimum, of Zr_Mg(+1) | of Zr_Mg(0). Brackets mark a point that the curve leaves out, as one charge's electrons are changing their state there or before it, and a dash one that wasn't obtained.", "points": ["-1.68 | -1.86 | 2.417 | –", "-1.25 | -1.38 | 1.409 | –", "-0.83 | -0.92 | 0.608 | –", "-0.41 | -0.45 | 0.144 | (1.016)", "0.00 | 0.00 | 0.000 | (0.785)", "0.25 | 0.28 | 0.053 | 0.466", "0.50 | 0.55 | 0.210 | 0.207", "0.75 | 0.83 | 0.468 | 0.051", "1.00 | 1.11 | 0.825 | 0.000", "1.41 | 1.56 | 1.625 | 0.139", "1.86 | 2.05 | (2.568) | 0.599", "2.31 | 2.55 | – | 1.401", "2.78 | 3.08 | – | 2.603"]}, "host_crystal": {"primitive_cell_Å": ["2.1019 -2.1019 0.0000", "-2.1019 0.0000 -2.1019", "2.1019 2.1019 0.0000"], "supercell_matrix": [[1, 4, 5], [-1, -2, 3], [3, -2, -1]], "nearest_image_Å": 12.6, "means_over_directions_in_r²SCAN": {"optical_permittivity": 3.01, "static_permittivity": 9.8, "mean_longitudinal_optical_phonon_meV": 89}, "masses_of_one_band_and_valley_in_HSE06": {"electron": {"density_of_states": 0.36, "harmonic_mean": 0.36}, "hole": {"density_of_states": 2.3, "harmonic_mean": 0.86}}}, "notes_on_the_results": {"notes_with_values_in_HSE06_unless_they_name_another_method": ["In DD-r²SCAN and HISS the carrier changes its orbital on the defect between the minima. The curves keep to one orbital, so barriers beyond that change are less sure."]}, "run_times": ["HSE06 relaxation and search for lower electronic states in our DFT code, 3 runs (160 atoms): 38 to 44 s each on one H100.", "HSE06 in our DFT code: both charges' relaxations, the points of both curves, and the searches for lower electronic states (160 atoms): 349 s on one H100.", "HSE06 relaxation of the perfect supercell, and band edges in the primitive cell, in our DFT code (160 atoms): 14 s on one H200.", "HSE06 electron–phonon couplings with the band edges in our DFT code (160 atoms): 98 s on one H100.", "DD-r²SCAN in our DFT code: both charges' relaxations, the points of both curves, and the searches for lower electronic states (160 atoms): 420 s on one H100.", "DD-r²SCAN relaxation of the perfect supercell, and band edges in the primitive cell, in our DFT code (160 atoms): 20 s on one H200.", "HISS in our DFT code: both charges' relaxations, the points of both curves, and the searches for lower electronic states (160 atoms): 315 s on one H100.", "HISS relaxation of the perfect supercell, and band edges in the primitive cell, in our DFT code (160 atoms): 35 s on one H200.", "r²SCAN in our DFT code: both charges' relaxations, the points of both curves, and the searches for lower electronic states (160 atoms): 1,700 s on 32 vCPUs (AMD EPYC 9755).", "r²SCAN relaxation of the perfect supercell, and band edges in the primitive cell, in our DFT code (160 atoms): 13 s on 32 vCPUs (AMD EPYC)."]}